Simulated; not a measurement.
{"formula": "Fe2Co2Ni3", "space_group": "C2/m", "property": "relaxed structure and formation energy", "method": {"name": "r²SCAN", "program": "dft", "known_error": "On magnetic metals in our tests, it missed measured formation enthalpies by 0.08 eV per atom and volumes by 2% on average. Its competing phases and elements may have used any of our builds. Put on one zero, their energies agreed within 0.13 meV per atom in nine of ten, but about one magnetic run in fifty ended in another state."}, "notes": ["A learned potential took the relaxation's first steps, and DFT finished it. No distortion of lower symmetry was looked for, except any that an order of spins or orbitals brings, so the crystal may be unstable against one.", "The hull is built from a list of measured and predicted phases of these elements, in the same method. Most of those were relaxed by a learned potential and then loosely by DFT, which in a few left the potential's cell as it was.", "In our tests the cohesive energies of 22 transition metals missed by 0.4 eV per atom on average, and a compound carries its elements' errors in proportion.", "The states at the Fermi level are averaged over about 0.1 eV.", "A label such as Ni1 counts that element's sites, in the structure's order.", "The formation energy is relative to ferromagnetic bcc Fe, ferromagnetic fcc Co (lower in r²SCAN than its usual form) and ferromagnetic fcc Ni.", "Our list of phases has no other structure of this formula, so none was compared.", "r²SCAN puts the magnetic metals Cr, Fe and Co too low in energy beside many of their compounds, so one that has been made can seem unstable, most of all where that element is among its competing phases. In our tests, the formation energies of CoSb, Co₂P, Zr₂Co, HfCo₂, FeGe, FeSi and Cr₃Si lay about 0.1 to 0.2 eV per atom above measured ones, but those of Pt's alloys with Cr or Fe (CrPt₃, FePt, FePt₃ and Fe₃Pt) lay about as far below.", "r²SCAN can give a metal moments that are too large, or that the real one lacks, and can choose the wrong order."], "values": {"formation_energy_eV_per_atom": -0.052, "energy_above_hull_meV_per_atom": 87, "cohesive_energy_eV_per_atom": 4.73, "band_gap_eV": 0.0, "states_at_fermi_level_per_eV_per_atom": 0.88, "unenhanced_sommerfeld_coefficient_mJ_per_K2_per_mol_of_atoms": 2.07, "density_g_per_cm3": 8.7, "volume_Å3_per_atom": 11.06, "magnetic_order": "ferromagnetic", "kind_of_order_is_decided_in_this_method": true, "net_moment_μB_per_formula_unit": 11.5, "dimensions_of_bonding": 3, "is_polar": false, "nearest_neighbours_Å": {"Fe–Ni": 2.41, "Co–Co": 2.43}, "neighbours": {"Fe": "6 Ni at 2.41 to 2.68 Å, 5 Co (2 at 2.45, 2 at 2.48 and 1 at 2.73 Å) and 1 Fe at 2.70 Å", "Co": "3 Co (2 at 2.43 and 1 at 2.70 Å), 5 Fe (2 at 2.45, 2 at 2.48 and 1 at 2.73 Å) and 4 Ni (2 at 2.46, 1 at 2.62 and 1 at 2.64 Å)", "Ni1": "4 Fe at 2.41 Å, 6 Ni (4 at 2.45 and 2 at 2.69 Å) and 2 Co at 2.64 Å [cuboctahedron]", "Ni2": "4 Fe (2 at 2.43, 1 at 2.60 and 1 at 2.68 Å), 5 Ni (2 at 2.44, 2 at 2.45 and 1 at 2.69 Å) and 3 Co (2 at 2.46 and 1 at 2.62 Å) [cuboctahedron]"}, "lowest_mixture_of_other_formulas": [{"formula": "FeNi3", "space_group": "Pm-3m", "share_of_atoms": 0.514, "formation_energy_eV_per_atom": -0.13, "structure_is_from": "the Materials Project"}, {"formula": "FeCo", "space_group": "Pm-3m", "share_of_atoms": 0.314, "formation_energy_eV_per_atom": -0.219, "structure_is_from": "the Materials Project"}, {"formula": "Co3Ni", "space_group": "P6_3/mmc", "share_of_atoms": 0.171, "formation_energy_eV_per_atom": -0.021, "structure_is_from": "the Materials Project"}], "energy_above_that_mixture_meV_per_atom": 87}, "structure": {"cell": {"a": 8.5, "b": 3.115, "c": 5.924, "beta": 99.33}, "sites": [["Fe", "4i", 0.4302, 0, 0.2785], ["Co", "4i", 0.1436, 0, 0.4297], ["Ni", "2a", 0, 0, 0], ["Ni", "4i", 0.2843, 0, 0.8572]], "relaxed_in": "r²SCAN", "before_relaxation": {"source": "a calculated one from the Alexandria database", "space_group": "C2/m", "cell": {"a": 7.938, "b": 3.507, "c": 5.672, "beta": 98.43}, "sites": [["Fe", "4i", 0.429, 0, 0.2811], ["Co", "4i", 0.1439, 0, 0.4292], ["Ni", "2a", 0, 0, 0], ["Ni", "4i", 0.286, 0, 0.8548]]}}, "run_times": {"relaxation_and_ground_state": ["The learned potential PET-OMat, first guess at the structure, which DFT may not use (7 atoms): 11 s on 4 vCPUs (AMD EPYC).", "r²SCAN single point, 2 runs (7 atoms): 10 s (588 k-points, light settings) and 14 s (120 k-points, spin-polarised) on 4 vCPUs (AMD EPYC).", "r²SCAN single point, 35 runs (spin-polarised): from 8 s (7 atoms, 588 k-points, light settings) to 57 s (14 atoms, 576 k-points) on 16 vCPUs (AMD EPYC), summing to 11 min.", "r²SCAN relaxation, 7 runs (spin-polarised): from 19 s (7 atoms, 576 k-points, 7 steps) to 59 s (14 atoms, 288 k-points, 9 steps) on 16 vCPUs (AMD EPYC), summing to 4.1 min.", "r²SCAN single point with band energies, 2 runs (7 atoms, 1,296 k-points, spin-polarised): 30 s (bands at 389 k-points) and 30 s (bands at 388 k-points) on 16 vCPUs (AMD EPYC).", "Together these used 4.2 vCPU-hours."]}}